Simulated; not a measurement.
{"formula": "RhZn", "space_group": "Pm-3m", "property": "pair of antisites", "of": {"defect": "Rh and Zn on each other's sites", "charge": 0}, "method": {"name": "r²SCAN supercell, relaxed in a fixed cell", "program": "dft", "known_error": "It wasn't checked against measurement; in our tests larger cells changed it by up to 0.52 eV, and may change it by more where the two atoms aren't neighbours or leave their sites."}, "notes": ["Two nearby atoms of unlike elements, from among Rh and Zn, were exchanged in a supercell of 64 atoms that repeats every 10.3 Å, and all atoms were relaxed in the fixed cell."], "values": {"energy_to_exchange_two_nearby_atoms_eV": 1.32}, "structure": {"cell": {"a": 2.985}, "sites": [["Rh", "1a", 0, 0, 0], ["Zn", "1b", 0.5, 0.5, 0.5]], "relaxed_in": "r²SCAN", "starting_structure": "a calculated one from the Materials Project"}, "ground_state": {"method": "r²SCAN", "program": "dft", "energy_above_hull_meV_per_atom": 0, "magnetic_order": "none"}, "notes_on_the_results": {"notes": ["The pair is Rh–Zn (2.59 Å), whose exchange takes 1.32 eV.", "The mean distance to the atoms that were nearest to each site goes from 2.59 to 2.61 Å with Zn on Rh's site (7 Zn and 1 Rh) and from 2.59 to 2.60 Å with Rh on Zn's site (1 Zn and 7 Rh).", "The final run's finer k-points raised the swap's energy by 0.25 eV, which is included. A learned potential (PET-OMat) gave DFT its first guess, and found no other low minimum by pushing the atoms around this pair, leaving aside any in which it goes back."]}, "run_times": {"this_property": ["The learned potential PET-OMat, relaxations of a supercell with an antisite pair (64 atoms, 1 defect position): 23 s on 16 vCPUs (AMD EPYC).", "r²SCAN relaxation in a fixed cell, 2 runs (64 atoms, 3×3×3 k-mesh, 4 steps): 35 to 40 s each on 16 vCPUs (AMD EPYC).", "r²SCAN single point, 3 runs (64 atoms): from 72 s (3×3×3 k-mesh, spin-polarised) to 1.9 min (6×6×6 k-mesh) on 16 vCPUs (AMD EPYC), summing to 4.4 min.", "r²SCAN single point, 2 runs (2 atoms): 4 s (864 k-points) and 7 s (6,912 k-points) on 4 vCPUs (AMD EPYC).", "Together these used 97 vCPU-minutes.", "Its runs, timed or not, include those on the perfect crystal."]}}